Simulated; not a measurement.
{"formula": "Ag8Zn2Sn", "space_group": "C2/m", "property": "orbital make-up of the electronic states", "method": {"name": "r²SCAN, with Löwdin's projections of the states", "program": "our DFT code", "known_error": "In our tests on 61 crystals, our DFT code and VASP agreed within 0.05 eV on a centre and 1 point on a share nine times in ten, but another choice of orbitals often changes a share by 10 to 60% of itself, and typically moves a centre by 0.1 eV, or by 0.3 for an early metal's d and 0.7 for a metal's p."}, "notes": ["Our DFT code projects the states on free atoms' orbitals, made orthogonal by Löwdin's method, and our own script averages over energy, so counts and shares are approximate.", "A shell's centre is the mean energy of the middle 80% of its filled states, over all its element's atoms, and its marks are the means around their 10% and 90% points. Its count includes its share of the bonds, so a formally empty shell has one too.", "In our tests against measurement (in arXiv:1505.05245 and arXiv:2007.11150), r²SCAN put the d states of Zn and Cd 1.6 to 3.2 eV too high.", "Energies are from the Fermi level, and states are counted down to −12 eV, or −17 for Zn 3d, Sn 5s and Sn 5p. A shell may have gaps between its marks, so its centre is a mean and needn't be a level. Weight in a distant band can pull a mark far out, and the centre too.", "Densities of states are of both spins, and are converged to about 5%, except beside narrow peaks and in dips. Those at the Fermi level are averaged over about 0.1 eV, so beside a steep edge they take in its tail.", "These states are calculated without spin–orbit coupling, which would split Sn 5p.", "The remaining notes are on the crystal's structure and ground state.", "r²SCAN puts grey tin, the reference for Sn, about 0.1 eV per atom too far below white tin, the metal (against the real difference in Mehl et al., arXiv:2010.07168). So a metal's formation energy can be about 0.1 eV too high for each Sn atom, as our fit to measured intermetallics also finds, with a wide scatter. That changes its energy above the hull only where elemental Sn is a competing phase."], "caution": "Some of these results are doubtful; see the notes after them.", "values": {"filled_shells": {"Ag 4d": {"electrons_per_atom": 9.9, "centre_eV": -5.0, "lower_mark_eV": -6.2, "upper_mark_eV": -3.9}, "Zn 3d": {"electrons_per_atom": 10.0, "centre_eV": -7.78, "lower_mark_eV": -7.9, "upper_mark_eV": -6.8}, "Sn 5s": {"electrons_per_atom": 1.7, "centre_eV": -7.5, "lower_mark_eV": -9.2, "upper_mark_eV": -2.0}, "Sn 5p": {"electrons_per_atom": 3.4, "centre_eV": -3.0, "lower_mark_eV": -6.2, "upper_mark_eV": -0.5}}, "states_at_the_fermi_level_per_eV_per_atom": 0.24, "mean_states_per_eV_per_atom_in_ranges_from_the_fermi_level": {"−1.5 to 0 eV": 0.29, "−0.3 to 0 eV": 0.27, "0 to 0.3 eV": 0.22, "0 to 1.5 eV": 0.26}, "shares_at_the_fermi_level_percent": {"Sn 5p": 22, "Ag 4d": 11, "Sn 5s": 3, "the rest": 64}, "states_at_the_fermi_level_per_eV_per_atom_of_its_element": {"Ag 4d": 0.037, "Zn 3d": 0.003, "Sn 5s": 0.074, "Sn 5p": 0.6}}, "structure": {"cell": {"a": 7.509, "b": 12.026, "c": 4.787, "beta": 113.21}, "sites": [["Ag", "4g", 0, 0.2307, 0], ["Ag", "4i", 0.4024, 0, 0.1865], ["Ag", "8j", 0.2064, 0.1199, 0.6161], ["Zn", "4h", 0, 0.3106, 0.5], ["Sn", "2a", 0, 0, 0]], "relaxed_in": "r²SCAN", "starting_structure": "a calculated one from the Alexandria database"}, "ground_state": {"method": "r²SCAN", "program": "our DFT code", "energy_above_hull_meV_per_atom": 85, "magnetic_order": "none"}, "notes_on_the_results": {"notes": ["Within 1.5 eV of the Fermi level the density of states, per eV and atom and averaged over about 0.1 eV, is highest (0.33) at −1.25 eV. Within 1.5 eV of the Fermi level it is lowest (0.20) at +0.75 eV.", "The rest of the states lies in shells that aren't named, such as most elements' outer s, or in no orbital, as between the atoms. At the Fermi level it is so large that the named shells are a poor description. Most metals' empty p shells aren't projected on, so their neighbours' counts and shares take in part of that weight."]}, "run_times": {"this_property": ["Our DFT code, r²SCAN single point with density of states (11 atoms, 288 k-points, 1,815-point k-mesh for the density of states): 1.7 min on 16 vCPUs (Intel Xeon)."]}}